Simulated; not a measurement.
{"material": "amorphous Si₀.₆Al₀.₄O₁.₈ on GaN", "family": "amorphous insulators on GaN and silicon carbide", "design": {"channel": "GaN", "host": "Si", "guest": "Al", "share": 0.4, "nitrogen": 0}, "what": "one periodic stack of amorphous Si₀.₆Al₀.₄O₁.₈ and GaN(0001), with two interfaces", "formula": "Al18Ga120H18N120O90Si27", "method": "Quenched from the melt with the learned potential PET-MAD, and partly relaxed in r²SCAN with the channel's inner planes held. The barriers use this stack's line-up, HSE06 edges for the channel, and dielectric-dependent PBE0 edges for the vibrating glass. The channel is two mirrored halves, whose backs are capped with hydrogen and face each other across a gap.", "check_against_measurements": {"summary": "Barriers for holes were compared with 18 photoemission values from three groups, mostly of simple oxides on GaN. A change of insulator within one group's values was 0.63 eV off, against 1.03 eV for predicting no change, but among the metal oxides alone it was hardly better than predicting no change. Barriers for electrons failed the same check (1.6 eV off, no better than no change), and oxynitrides, the interface's own dipole and the other properties are unchecked.", "properties": {"barrier for holes": {"bar": "missed, with an error in a change of 0.63 eV, where 0.5 was allowed and predicting no change gives 1.03", "least_change_taken_as_resolved": "0.65 eV"}}, "failed": {"barrier for electrons": "an error in a change of 1.63 eV, against a bar of 0.50 and 1.60 for predicting no change"}}, "caveats": ["The hybrid's gaps of these glasses can miss those of real films by about 2 eV either way. Silica's is 9.9 eV against a measured 8.9 (Afanas'ev and Stesmans, 2000), and MgO's barriers on GaN are 2.3 eV for holes and 0.1 for electrons, against a measured 1.2 and 2.8 (Supardan and colleagues, 2019)."], "caution": "Some of these results are doubtful; see the notes after them.", "against_photoemission": "This very pair wasn't compared. In the check's SiO₂ on GaN, the barrier for holes is within 0.1 eV of the median of 2 series of measurements (whose values span 1.2 eV). This design may miss by another amount.", "quench_ps": 13.8, "barriers_ev": {"electrons": 3.975, "holes": 1.58}, "r2scan_gap_at_one_k_point_ev": 0.971, "largest_force_left_ev_angstrom": 0.074, "structure_from_learned_potential": {"lattice_angstrom": [[9.567, 5.524, 0.0], [-9.567, 5.524, 0.0], [0.0, 0.0, 47.434]], "sites_fractional": [["Ga", 0.9954, 0.4997, 0.5895], ["Ga", 0.1682, 0.8383, 0.5952], ["Ga", 0.0065, 0.0076, 0.5935], ["Ga", 0.1593, 0.3312, 0.59], ["Ga", 0.3351, 0.671, 0.5881], ["Ga", 0.3328, 0.1691, 0.591], ["Ga", 0.5001, 0.5012, 0.5856], ["Ga", 0.6626, 0.832, 0.5918], ["Ga", 0.5023, 0.0048, 0.5927], ["Ga", 0.6665, 0.3351, 0.5919], ["Ga", 0.8319, 0.6715, 0.5937], ["Ga", 0.8315, 0.1657, 0.5922], ["N", 0.1651, 0.6711, 0.5788], ["N", 0.3309, 0.9978, 0.579], ["N", 0.1691, 0.1705, 0.5766], ["N", 0.3313, 0.4997, 0.5777], ["N", 0.5005, 0.8392, 0.5771], ["N", 0.5034, 0.3373, 0.5768], ["N", 0.6668, 0.6682, 0.5773], ["N", 0.8338, 0.9974, 0.5792], ["N", 0.6666, 0.1698, 0.5778], ["N", 0.83, 0.5047, 0.5784], ["N", 0.0028, 0.8364, 0.5805], ["N", 0.9931, 0.3337, 0.5766], ["Ga", 0.1658, 0.6683, 0.5369], ["Ga", 0.3327, 0.9987, 0.5376], ["Ga", 0.1668, 0.1665, 0.5365], ["Ga", 0.332, 0.4991, 0.5358], ["Ga", 0.5012, 0.8357, 0.5364], ["Ga", 0.5006, 0.3324, 0.5359], ["Ga", 0.6685, 0.6682, 0.5362], ["Ga", 0.8342, 0.9999, 0.5376], ["Ga", 0.6668, 0.1669, 0.5371], ["Ga", 0.8319, 0.5006, 0.5371], ["Ga", 0.0012, 0.8343, 0.5382], ["Ga", 0.9982, 0.3327, 0.5362], ["N", 0.0, 0.5, 0.5233], ["N", 0.1667, 0.8333, 0.5233], ["N", 0.0, 0.0, 0.5233], ["N", 0.1667, 0.3333, 0.5233], ["N", 0.3333, 0.6667, 0.5233], ["N", 0.3333, 0.1667, 0.5233], ["N", 0.5, 0.5, 0.5233], ["N", 0.6667, 0.8333, 0.5233], ["N", 0.5, 0.0, 0.5233], ["N", 0.6667, 0.3333, 0.5233], ["N", 0.8333, 0.6667, 0.5233], ["N", 0.8333, 0.1667, 0.5233], ["Ga", 0.0, 0.5, 0.482], ["Ga", 0.1667, 0.8333, 0.482], ["Ga", 0.0, 0.0, 0.482], ["Ga", 0.1667, 0.3333, 0.482], ["Ga", 0.3333, 0.6667, 0.482], ["Ga", 0.3333, 0.1667, 0.482], ["Ga", 0.5, 0.5, 0.482], ["Ga", 0.6667, 0.8333, 0.482], ["Ga", 0.5, 0.0, 0.482], ["Ga", 0.6667, 0.3333, 0.482], ["Ga", 0.8333, 0.6667, 0.482], ["Ga", 0.8333, 0.1667, 0.482], ["N", 0.1667, 0.6667, 0.4685], ["N", 0.3333, 1.0, 0.4685], ["N", 0.1667, 0.1667, 0.4685], ["N", 0.3333, 0.5, 0.4685], ["N", 0.5, 0.8333, 0.4685], ["N", 0.5, 0.3333, 0.4685], ["N", 0.6667, 0.6667, 0.4685], ["N", 0.8333, 1.0, 0.4685], ["N", 0.6667, 0.1667, 0.4685], ["N", 0.8333, 0.5, 0.4685], ["N", 0.0, 0.8333, 0.4685], ["N", 1.0, 0.3333, 0.4685], ["Ga", 0.1667, 0.6667, 0.4272], ["Ga", 0.3333, 1.0, 0.4272], ["Ga", 0.1667, 0.1667, 0.4272], ["Ga", 0.3333, 0.5, 0.4272], ["Ga", 0.5, 0.8333, 0.4272], ["Ga", 0.5, 0.3333, 0.4272], ["Ga", 0.6667, 0.6667, 0.4272], ["Ga", 0.8333, 1.0, 0.4272], ["Ga", 0.6667, 0.1667, 0.4272], ["Ga", 0.8333, 0.5, 0.4272], ["Ga", 0.0, 0.8333, 0.4272], ["Ga", 1.0, 0.3333, 0.4272], ["N", 0.0, 0.5, 0.4138], ["N", 0.1667, 0.8333, 0.4138], ["N", 0.0, 0.0, 0.4138], ["N", 0.1667, 0.3333, 0.4138], ["N", 0.3333, 0.6667, 0.4138], ["N", 0.3333, 0.1667, 0.4138], ["N", 0.5, 0.5, 0.4138], ["N", 0.6667, 0.8333, 0.4138], ["N", 0.5, 0.0, 0.4138], ["N", 0.6667, 0.3333, 0.4138], ["N", 0.8333, 0.6667, 0.4138], ["N", 0.8333, 0.1667, 0.4138], ["Ga", 0.0, 0.5, 0.3725], ["Ga", 0.1667, 0.8333, 0.3725], ["Ga", 0.0, 0.0, 0.3725], ["Ga", 0.1667, 0.3333, 0.3725], ["Ga", 0.3333, 0.6667, 0.3725], ["Ga", 0.3333, 0.1667, 0.3725], ["Ga", 0.5, 0.5, 0.3725], ["Ga", 0.6667, 0.8333, 0.3725], ["Ga", 0.5, 0.0, 0.3725], ["Ga", 0.6667, 0.3333, 0.3725], ["Ga", 0.8333, 0.6667, 0.3725], ["Ga", 0.8333, 0.1667, 0.3725], ["N", 0.1667, 0.6667, 0.359], ["N", 0.3333, 1.0, 0.359], ["N", 0.1667, 0.1667, 0.359], ["N", 0.3333, 0.5, 0.359], ["N", 0.5, 0.8333, 0.359], ["N", 0.5, 0.3333, 0.359], ["N", 0.6667, 0.6667, 0.359], ["N", 0.8333, 1.0, 0.359], ["N", 0.6667, 0.1667, 0.359], ["N", 0.8333, 0.5, 0.359], ["N", 0.0, 0.8333, 0.359], ["N", 1.0, 0.3333, 0.359], ["H", 0.3333, 1.0, 0.3375], ["H", 0.1667, 0.1667, 0.3375], ["H", 0.3333, 0.5, 0.3375], ["H", 0.5, 0.8333, 0.3375], ["H", 0.6667, 0.6667, 0.3375], ["H", 0.6667, 0.1667, 0.3375], ["H", 0.8333, 0.5, 0.3375], ["H", 0.0, 0.8333, 0.3375], ["H", 1.0, 0.3333, 0.3375], ["Ga", 0.9971, 0.4924, 0.996], ["Ga", 0.1742, 0.8346, 0.0057], ["Ga", 0.9996, 0.9995, 0.0055], ["Ga", 0.1718, 0.3363, 0.9972], ["Ga", 0.3395, 0.6632, 0.9974], ["Ga", 0.3394, 0.172, 0.9994], ["Ga", 0.5038, 0.5006, 0.0031], ["Ga", 0.6633, 0.8278, 0.0011], ["Ga", 0.5016, 0.0001, 0.0031], ["Ga", 0.6687, 0.3287, 0.0046], ["Ga", 0.8303, 0.6587, 0.9995], ["Ga", 0.8381, 0.1663, 0.9965], ["N", 0.1677, 0.663, 0.0107], ["N", 0.3329, 0.0046, 0.0154], ["N", 0.1679, 0.1661, 0.0122], ["N", 0.3348, 0.4985, 0.0145], ["N", 0.4973, 0.8297, 0.0143], ["N", 0.5014, 0.3333, 0.0156], ["N", 0.6709, 0.6669, 0.015], ["N", 0.832, 0.9963, 0.0132], ["N", 0.6732, 0.1603, 0.0149], ["N", 0.8389, 0.498, 0.0139], ["N", 0.0019, 0.831, 0.0121], ["N", 0.0042, 0.3322, 0.0119], ["Ga", 0.1668, 0.6632, 0.054], ["Ga", 0.3344, 0.0022, 0.0561], ["Ga", 0.1687, 0.1692, 0.0546], ["Ga", 0.333, 0.4998, 0.0547], ["Ga", 0.4988, 0.8316, 0.0549], ["Ga", 0.4999, 0.3336, 0.0558], ["Ga", 0.667, 0.6667, 0.0554], ["Ga", 0.8313, 0.0002, 0.0549], ["Ga", 0.6685, 0.1654, 0.0554], ["Ga", 0.8354, 0.5001, 0.0547], ["Ga", 0.9988, 0.8318, 0.0556], ["Ga", 0.0006, 0.3331, 0.0532], ["N", 0.0, 0.5, 0.0682], ["N", 0.1667, 0.8333, 0.0682], ["N", 0.0, 0.0, 0.0682], ["N", 0.1667, 0.3333, 0.0682], ["N", 0.3333, 0.6667, 0.0682], ["N", 0.3333, 0.1667, 0.0682], ["N", 0.5, 0.5, 0.0682], ["N", 0.6667, 0.8333, 0.0682], ["N", 0.5, 0.0, 0.0682], ["N", 0.6667, 0.3333, 0.0682], ["N", 0.8333, 0.6667, 0.0682], ["N", 0.8333, 0.1667, 0.0682], ["Ga", 0.0, 0.5, 0.1095], ["Ga", 0.1667, 0.8333, 0.1095], ["Ga", 0.0, 0.0, 0.1095], ["Ga", 0.1667, 0.3333, 0.1095], ["Ga", 0.3333, 0.6667, 0.1095], ["Ga", 0.3333, 0.1667, 0.1095], ["Ga", 0.5, 0.5, 0.1095], ["Ga", 0.6667, 0.8333, 0.1095], ["Ga", 0.5, 0.0, 0.1095], ["Ga", 0.6667, 0.3333, 0.1095], ["Ga", 0.8333, 0.6667, 0.1095], ["Ga", 0.8333, 0.1667, 0.1095], ["N", 0.1667, 0.6667, 0.123], ["N", 0.3333, 1.0, 0.123], ["N", 0.1667, 0.1667, 0.123], ["N", 0.3333, 0.5, 0.123], ["N", 0.5, 0.8333, 0.123], ["N", 0.5, 0.3333, 0.123], ["N", 0.6667, 0.6667, 0.123], ["N", 0.8333, 1.0, 0.123], ["N", 0.6667, 0.1667, 0.123], ["N", 0.8333, 0.5, 0.123], ["N", 0.0, 0.8333, 0.123], ["N", 1.0, 0.3333, 0.123], ["Ga", 0.1667, 0.6667, 0.1643], ["Ga", 0.3333, 1.0, 0.1643], ["Ga", 0.1667, 0.1667, 0.1643], ["Ga", 0.3333, 0.5, 0.1643], ["Ga", 0.5, 0.8333, 0.1643], ["Ga", 0.5, 0.3333, 0.1643], ["Ga", 0.6667, 0.6667, 0.1643], ["Ga", 0.8333, 1.0, 0.1643], ["Ga", 0.6667, 0.1667, 0.1643], ["Ga", 0.8333, 0.5, 0.1643], ["Ga", 0.0, 0.8333, 0.1643], ["Ga", 1.0, 0.3333, 0.1643], ["N", 0.0, 0.5, 0.1778], ["N", 0.1667, 0.8333, 0.1778], ["N", 0.0, 0.0, 0.1778], ["N", 0.1667, 0.3333, 0.1778], ["N", 0.3333, 0.6667, 0.1778], ["N", 0.3333, 0.1667, 0.1778], ["N", 0.5, 0.5, 0.1778], ["N", 0.6667, 0.8333, 0.1778], ["N", 0.5, 0.0, 0.1778], ["N", 0.6667, 0.3333, 0.1778], ["N", 0.8333, 0.6667, 0.1778], ["N", 0.8333, 0.1667, 0.1778], ["Ga", 0.0, 0.5, 0.219], ["Ga", 0.1667, 0.8333, 0.219], ["Ga", 0.0, 0.0, 0.219], ["Ga", 0.1667, 0.3333, 0.219], ["Ga", 0.3333, 0.6667, 0.219], ["Ga", 0.3333, 0.1667, 0.219], ["Ga", 0.5, 0.5, 0.219], ["Ga", 0.6667, 0.8333, 0.219], ["Ga", 0.5, 0.0, 0.219], ["Ga", 0.6667, 0.3333, 0.219], ["Ga", 0.8333, 0.6667, 0.219], ["Ga", 0.8333, 0.1667, 0.219], ["N", 0.1667, 0.6667, 0.2325], ["N", 0.3333, 1.0, 0.2325], ["N", 0.1667, 0.1667, 0.2325], ["N", 0.3333, 0.5, 0.2325], ["N", 0.5, 0.8333, 0.2325], ["N", 0.5, 0.3333, 0.2325], ["N", 0.6667, 0.6667, 0.2325], ["N", 0.8333, 1.0, 0.2325], ["N", 0.6667, 0.1667, 0.2325], ["N", 0.8333, 0.5, 0.2325], ["N", 0.0, 0.8333, 0.2325], ["N", 1.0, 0.3333, 0.2325], ["H", 0.3333, 1.0, 0.254], ["H", 0.1667, 0.1667, 0.254], ["H", 0.3333, 0.5, 0.254], ["H", 0.5, 0.8333, 0.254], ["H", 0.6667, 0.6667, 0.254], ["H", 0.6667, 0.1667, 0.254], ["H", 0.8333, 0.5, 0.254], ["H", 0.0, 0.8333, 0.254], ["H", 1.0, 0.3333, 0.254], ["O", 0.797, 0.9185, 0.7169], ["O", 0.0641, 0.0468, 0.6301], ["O", 0.7092, 0.4998, 0.8431], ["O", 0.813, 0.6387, 0.9623], ["Al", 0.808, 0.1196, 0.9255], ["Al", 0.2526, 0.2362, 0.7556], ["Al", 0.918, 0.2811, 0.8748], ["O", 0.9384, 0.8183, 0.7919], ["Si", 0.9221, 0.477, 0.7429], ["Si", 0.1537, 0.8811, 0.6717], ["Si", 0.7305, 0.0175, 0.7154], ["O", 0.7042, 0.0449, 0.6814], ["Si", 0.945, 0.2194, 0.7574], ["Si", 0.4432, 0.2177, 0.7988], ["Al", 0.8259, 0.675, 0.7725], ["O", 0.6577, 0.5926, 0.7855], ["O", 0.7672, 0.3635, 0.7352], ["Si", 0.0878, 0.9523, 0.8756], ["O", 0.9415, 0.5578, 0.9104], ["O", 0.2441, 0.0389, 0.6823], ["Si", 0.5449, 0.4167, 0.852], ["O", 0.8486, 0.5588, 0.6725], ["O", 0.443, 0.5281, 0.6502], ["Al", 0.8396, 0.431, 0.6511], ["Al", 0.6441, 0.289, 0.8969], ["Si", 0.185, 0.6512, 0.7032], ["O", 0.6401, 0.2826, 0.9683], ["O", 0.5068, 0.14, 0.9225], ["O", 0.5079, 0.5046, 0.9634], ["O", 0.5251, 0.7497, 0.9087], ["Si", 0.8225, 0.449, 0.8431], ["O", 0.6889, 0.6527, 0.9117], ["O", 0.8826, 0.0061, 0.8308], ["Al", 0.161, 0.6372, 0.6434], ["O", 0.3412, 0.8675, 0.9193], ["O", 0.3047, 0.2061, 0.7229], ["Si", 0.9394, 0.4232, 0.926], ["O", 0.7795, 0.3317, 0.8689], ["O", 0.2272, 0.3505, 0.9605], ["O", 0.3682, 0.1953, 0.9613], ["Si", 0.3807, 0.3961, 0.6734], ["Al", 0.6667, 0.554, 0.9424], ["O", 0.3777, 0.4227, 0.7634], ["O", 0.437, 0.7514, 0.7702], ["Si", 0.355, 0.6911, 0.8009], ["Al", 0.5266, 0.9713, 0.6649], ["O", 0.9837, 0.3891, 0.7621], ["Si", 0.5181, 0.2549, 0.9471], ["O", 0.9907, 0.8329, 0.6724], ["O", 0.0202, 0.3715, 0.9048], ["O", 0.9703, 0.7801, 0.8871], ["O", 0.7929, 0.1224, 0.6292], ["O", 0.9673, 0.2759, 0.8412], ["Al", 0.5068, 0.2003, 0.6467], ["O", 0.1821, 0.7367, 0.88], ["O", 0.9944, 0.5205, 0.6284], ["O", 0.1853, 0.6062, 0.7978], ["O", 0.4833, 0.0954, 0.6774], ["O", 0.4643, 0.3615, 0.8202], ["Si", 0.4622, 0.6855, 0.6461], ["Si", 0.6039, 0.317, 0.7413], ["Al", 0.9733, 0.9277, 0.8183], ["O", 0.5111, 0.0303, 0.6309], ["Si", 0.094, 0.1865, 0.6472], ["O", 0.0404, 0.5618, 0.7205], ["O", 0.572, 0.9287, 0.7278], ["O", 0.7783, 0.2829, 0.9216], ["O", 0.4675, 0.3064, 0.6771], ["O", 0.4721, 0.1197, 0.8185], ["O", 0.8495, 0.1411, 0.7837], ["O", 0.5667, 0.6879, 0.7303], ["O", 0.4037, 0.8265, 0.8198], ["O", 0.9667, 0.1426, 0.6697], ["Al", 0.4977, 0.9904, 0.8338], ["O", 0.3173, 0.6553, 0.6272], ["O", 0.5074, 0.174, 0.7245], ["Si", 0.47, 0.7673, 0.7376], ["O", 0.4455, 0.967, 0.8693], ["O", 0.4664, 0.7925, 0.67], ["O", 0.6806, 0.0443, 0.8365], ["O", 0.5658, 0.2912, 0.775], ["O", 0.855, 0.3096, 0.6706], ["Al", 0.8505, 0.1438, 0.8193], ["O", 0.51, 0.5305, 0.8667], ["Si", 0.8401, 0.166, 0.6611], ["O", 0.8114, 0.1069, 0.8876], ["Si", 0.5356, 0.6152, 0.8961], ["O", 0.3773, 0.1977, 0.6268], ["O", 0.3402, 0.6214, 0.9602], ["O", 0.6179, 0.7887, 0.9643], ["Si", 0.0159, 0.6586, 0.8837], ["O", 0.8676, 0.1517, 0.96], ["O", 0.4048, 0.496, 0.916], ["Al", 0.0107, 0.5071, 0.7935], ["O", 0.1727, 0.5689, 0.6749], ["O", 0.7236, 0.7018, 0.6843], ["O", 0.43, 0.9653, 0.968], ["O", 0.9664, 0.5809, 0.854], ["O", 0.8602, 0.4091, 0.8136], ["O", 0.4099, 0.5889, 0.8117], ["Si", 0.3065, 0.8934, 0.8872], ["O", 0.5235, 0.2955, 0.8733], ["Al", 0.4691, 0.4911, 0.7317], ["Si", 0.3895, 0.1597, 0.7002], ["O", 0.6002, 0.3885, 0.9253], ["O", 0.6761, 0.3357, 0.6317], ["O", 0.2347, 0.9918, 0.8897], ["O", 0.0853, 0.2145, 0.7558], ["Si", 0.7363, 0.7521, 0.7169], ["O", 0.0996, 0.3043, 0.6259], ["O", 0.8249, 0.7133, 0.7368], ["O", 0.197, 0.7979, 0.694], ["O", 0.3204, 0.6877, 0.7223], ["O", 0.1776, 0.8136, 0.6391], ["Si", 0.4687, 0.986, 0.9357], ["O", 0.7976, 0.9257, 0.9255], ["O", 0.8425, 0.1624, 0.7297], ["O", 0.0985, 0.9504, 0.8423], ["O", 0.8109, 0.6928, 0.6308], ["O", 0.2311, 0.2705, 0.6656], ["O", 0.5956, 0.4476, 0.7296], ["Si", 0.358, 0.4927, 0.9486], ["O", 0.5974, 0.7739, 0.6271], ["O", 0.6171, 0.9884, 0.9317], ["O", 0.929, 0.5782, 0.7692], ["O", 0.292, 0.163, 0.785], ["O", 0.3768, 0.4704, 0.7017], ["O", 0.9879, 0.4671, 0.958], ["Al", 0.4852, 0.5073, 0.7942], ["Si", 0.8418, 0.6953, 0.6642], ["Al", 0.7615, 0.9751, 0.8597], ["O", 0.7174, 0.8115, 0.8716], ["Si", 0.6331, 0.8451, 0.9331], ["Al", 0.8383, 0.8374, 0.8981], ["O", 0.9925, 0.0058, 0.8893]]}, "structure_after_r2scan": {"lattice_angstrom": [[9.567, 5.524, 0.0], [-9.567, 5.524, 0.0], [0.0, 0.0, 47.434]], "sites_fractional": [["Ga", 0.9947, 0.4995, 0.5895], ["Ga", 0.1675, 0.8378, 0.5948], ["Ga", 0.0064, 0.0067, 0.5933], ["Ga", 0.1585, 0.3302, 0.5901], ["Ga", 0.3347, 0.6708, 0.5883], ["Ga", 0.3326, 0.1698, 0.5908], ["Ga", 0.5004, 0.5015, 0.5863], ["Ga", 0.6614, 0.8312, 0.5919], ["Ga", 0.5015, 0.0052, 0.5927], ["Ga", 0.6662, 0.3348, 0.592], ["Ga", 0.8312, 0.6712, 0.5935], ["Ga", 0.831, 0.1652, 0.5922], ["N", 0.1647, 0.6705, 0.5786], ["N", 0.3304, 0.9985, 0.5788], ["N", 0.1684, 0.1701, 0.5765], ["N", 0.3308, 0.4992, 0.5779], ["N", 0.4996, 0.8392, 0.5772], ["N", 0.5039, 0.3379, 0.5768], ["N", 0.6667, 0.6684, 0.5771], ["N", 0.8333, 0.997, 0.5794], ["N", 0.6663, 0.1697, 0.5778], ["N", 0.8296, 0.5044, 0.5784], ["N", 0.0019, 0.8358, 0.5801], ["N", 0.9929, 0.3337, 0.5766], ["Ga", 0.1657, 0.6683, 0.537], ["Ga", 0.3326, 0.9988, 0.5377], ["Ga", 0.1668, 0.1665, 0.5365], ["Ga", 0.332, 0.499, 0.5361], ["Ga", 0.5011, 0.8358, 0.5366], ["Ga", 0.5009, 0.3328, 0.5361], ["Ga", 0.6683, 0.6681, 0.5363], ["Ga", 0.834, 0.9998, 0.5378], ["Ga", 0.6667, 0.167, 0.5372], ["Ga", 0.8317, 0.5005, 0.5372], ["Ga", 0.001, 0.8341, 0.5382], ["Ga", 0.998, 0.3327, 0.5363], ["N", 0.0, 0.5, 0.5233], ["N", 0.1667, 0.8333, 0.5233], ["N", 0.0, 0.0, 0.5233], ["N", 0.1667, 0.3333, 0.5233], ["N", 0.3333, 0.6667, 0.5233], ["N", 0.3333, 0.1667, 0.5233], ["N", 0.5, 0.5, 0.5233], ["N", 0.6667, 0.8333, 0.5233], ["N", 0.5, 0.0, 0.5233], ["N", 0.6667, 0.3333, 0.5233], ["N", 0.8333, 0.6667, 0.5233], ["N", 0.8333, 0.1667, 0.5233], ["Ga", 0.0, 0.5, 0.482], ["Ga", 0.1667, 0.8333, 0.482], ["Ga", 0.0, 0.0, 0.482], ["Ga", 0.1667, 0.3333, 0.482], ["Ga", 0.3333, 0.6667, 0.482], ["Ga", 0.3333, 0.1667, 0.482], ["Ga", 0.5, 0.5, 0.482], ["Ga", 0.6667, 0.8333, 0.482], ["Ga", 0.5, 0.0, 0.482], ["Ga", 0.6667, 0.3333, 0.482], ["Ga", 0.8333, 0.6667, 0.482], ["Ga", 0.8333, 0.1667, 0.482], ["N", 0.1667, 0.6667, 0.4685], ["N", 0.3333, 1.0, 0.4685], ["N", 0.1667, 0.1667, 0.4685], ["N", 0.3333, 0.5, 0.4685], ["N", 0.5, 0.8333, 0.4685], ["N", 0.5, 0.3333, 0.4685], ["N", 0.6667, 0.6667, 0.4685], ["N", 0.8333, 1.0, 0.4685], ["N", 0.6667, 0.1667, 0.4685], ["N", 0.8333, 0.5, 0.4685], ["N", 0.0, 0.8333, 0.4685], ["N", 1.0, 0.3333, 0.4685], ["Ga", 0.1667, 0.6667, 0.4272], ["Ga", 0.3333, 1.0, 0.4272], ["Ga", 0.1667, 0.1667, 0.4272], ["Ga", 0.3333, 0.5, 0.4272], ["Ga", 0.5, 0.8333, 0.4272], ["Ga", 0.5, 0.3333, 0.4272], ["Ga", 0.6667, 0.6667, 0.4272], ["Ga", 0.8333, 1.0, 0.4272], ["Ga", 0.6667, 0.1667, 0.4272], ["Ga", 0.8333, 0.5, 0.4272], ["Ga", 0.0, 0.8333, 0.4272], ["Ga", 1.0, 0.3333, 0.4272], ["N", 0.0, 0.5, 0.4138], ["N", 0.1667, 0.8333, 0.4138], ["N", 0.0, 0.0, 0.4138], ["N", 0.1667, 0.3333, 0.4138], ["N", 0.3333, 0.6667, 0.4138], ["N", 0.3333, 0.1667, 0.4138], ["N", 0.5, 0.5, 0.4138], ["N", 0.6667, 0.8333, 0.4138], ["N", 0.5, 0.0, 0.4138], ["N", 0.6667, 0.3333, 0.4138], ["N", 0.8333, 0.6667, 0.4138], ["N", 0.8333, 0.1667, 0.4138], ["Ga", 0.0, 0.5, 0.3725], ["Ga", 0.1667, 0.8333, 0.3725], ["Ga", 0.0, 0.0, 0.3725], ["Ga", 0.1667, 0.3333, 0.3725], ["Ga", 0.3333, 0.6667, 0.3725], ["Ga", 0.3333, 0.1667, 0.3725], ["Ga", 0.5, 0.5, 0.3725], ["Ga", 0.6667, 0.8333, 0.3725], ["Ga", 0.5, 0.0, 0.3725], ["Ga", 0.6667, 0.3333, 0.3725], ["Ga", 0.8333, 0.6667, 0.3725], ["Ga", 0.8333, 0.1667, 0.3725], ["N", 0.1667, 0.6667, 0.359], ["N", 0.3333, 1.0, 0.359], ["N", 0.1667, 0.1667, 0.359], ["N", 0.3333, 0.5, 0.359], ["N", 0.5, 0.8333, 0.359], ["N", 0.5, 0.3333, 0.359], ["N", 0.6667, 0.6667, 0.359], ["N", 0.8333, 1.0, 0.359], ["N", 0.6667, 0.1667, 0.359], ["N", 0.8333, 0.5, 0.359], ["N", 0.0, 0.8333, 0.359], ["N", 1.0, 0.3333, 0.359], ["H", 0.3333, 1.0, 0.3375], ["H", 0.1667, 0.1667, 0.3375], ["H", 0.3333, 0.5, 0.3375], ["H", 0.5, 0.8333, 0.3375], ["H", 0.6667, 0.6667, 0.3375], ["H", 0.6667, 0.1667, 0.3375], ["H", 0.8333, 0.5, 0.3375], ["H", 0.0, 0.8333, 0.3375], ["H", 1.0, 0.3333, 0.3375], ["Ga", 0.9969, 0.4918, 0.9958], ["Ga", 0.1741, 0.8345, 0.0053], ["Ga", 0.9999, 0.9998, 0.0051], ["Ga", 0.1717, 0.3357, 0.9974], ["Ga", 0.3387, 0.6626, 0.9972], ["Ga", 0.3399, 0.172, 0.9991], ["Ga", 0.5037, 0.5006, 0.0027], ["Ga", 0.663, 0.8276, 0.0003], ["Ga", 0.5014, 0.9994, 0.0026], ["Ga", 0.6686, 0.3281, 0.0041], ["Ga", 0.8297, 0.6582, 0.9992], ["Ga", 0.8381, 0.1657, 0.9961], ["N", 0.1675, 0.6626, 0.0107], ["N", 0.3336, 0.0046, 0.0151], ["N", 0.1688, 0.1661, 0.0123], ["N", 0.3353, 0.4986, 0.0144], ["N", 0.4974, 0.8292, 0.014], ["N", 0.5018, 0.3336, 0.0153], ["N", 0.6705, 0.6671, 0.0147], ["N", 0.8318, 0.9957, 0.013], ["N", 0.673, 0.16, 0.0146], ["N", 0.8387, 0.4975, 0.0137], ["N", 0.0016, 0.8307, 0.012], ["N", 0.004, 0.3316, 0.0119], ["Ga", 0.1667, 0.6631, 0.0539], ["Ga", 0.3345, 0.0023, 0.0558], ["Ga", 0.1689, 0.1692, 0.0545], ["Ga", 0.3332, 0.4998, 0.0546], ["Ga", 0.4989, 0.8316, 0.0546], ["Ga", 0.5, 0.3337, 0.0555], ["Ga", 0.6669, 0.6668, 0.0551], ["Ga", 0.831, 0.0, 0.0546], ["Ga", 0.6684, 0.1653, 0.055], ["Ga", 0.8352, 0.5, 0.0545], ["Ga", 0.9988, 0.8317, 0.0553], ["Ga", 0.0004, 0.3329, 0.0531], ["N", 0.0, 0.5, 0.0682], ["N", 0.1667, 0.8333, 0.0682], ["N", 0.0, 0.0, 0.0682], ["N", 0.1667, 0.3333, 0.0682], ["N", 0.3333, 0.6667, 0.0682], ["N", 0.3333, 0.1667, 0.0682], ["N", 0.5, 0.5, 0.0682], ["N", 0.6667, 0.8333, 0.0682], ["N", 0.5, 0.0, 0.0682], ["N", 0.6667, 0.3333, 0.0682], ["N", 0.8333, 0.6667, 0.0682], ["N", 0.8333, 0.1667, 0.0682], ["Ga", 0.0, 0.5, 0.1095], ["Ga", 0.1667, 0.8333, 0.1095], ["Ga", 0.0, 0.0, 0.1095], ["Ga", 0.1667, 0.3333, 0.1095], ["Ga", 0.3333, 0.6667, 0.1095], ["Ga", 0.3333, 0.1667, 0.1095], ["Ga", 0.5, 0.5, 0.1095], ["Ga", 0.6667, 0.8333, 0.1095], ["Ga", 0.5, 0.0, 0.1095], ["Ga", 0.6667, 0.3333, 0.1095], ["Ga", 0.8333, 0.6667, 0.1095], ["Ga", 0.8333, 0.1667, 0.1095], ["N", 0.1667, 0.6667, 0.123], ["N", 0.3333, 1.0, 0.123], ["N", 0.1667, 0.1667, 0.123], ["N", 0.3333, 0.5, 0.123], ["N", 0.5, 0.8333, 0.123], ["N", 0.5, 0.3333, 0.123], ["N", 0.6667, 0.6667, 0.123], ["N", 0.8333, 1.0, 0.123], ["N", 0.6667, 0.1667, 0.123], ["N", 0.8333, 0.5, 0.123], ["N", 0.0, 0.8333, 0.123], ["N", 1.0, 0.3333, 0.123], ["Ga", 0.1667, 0.6667, 0.1643], ["Ga", 0.3333, 1.0, 0.1643], ["Ga", 0.1667, 0.1667, 0.1643], ["Ga", 0.3333, 0.5, 0.1643], ["Ga", 0.5, 0.8333, 0.1643], ["Ga", 0.5, 0.3333, 0.1643], ["Ga", 0.6667, 0.6667, 0.1643], ["Ga", 0.8333, 1.0, 0.1643], ["Ga", 0.6667, 0.1667, 0.1643], ["Ga", 0.8333, 0.5, 0.1643], ["Ga", 0.0, 0.8333, 0.1643], ["Ga", 1.0, 0.3333, 0.1643], ["N", 0.0, 0.5, 0.1778], ["N", 0.1667, 0.8333, 0.1778], ["N", 0.0, 0.0, 0.1778], ["N", 0.1667, 0.3333, 0.1778], ["N", 0.3333, 0.6667, 0.1778], ["N", 0.3333, 0.1667, 0.1778], ["N", 0.5, 0.5, 0.1778], ["N", 0.6667, 0.8333, 0.1778], ["N", 0.5, 0.0, 0.1778], ["N", 0.6667, 0.3333, 0.1778], ["N", 0.8333, 0.6667, 0.1778], ["N", 0.8333, 0.1667, 0.1778], ["Ga", 0.0, 0.5, 0.219], ["Ga", 0.1667, 0.8333, 0.219], ["Ga", 0.0, 0.0, 0.219], ["Ga", 0.1667, 0.3333, 0.219], ["Ga", 0.3333, 0.6667, 0.219], ["Ga", 0.3333, 0.1667, 0.219], ["Ga", 0.5, 0.5, 0.219], ["Ga", 0.6667, 0.8333, 0.219], ["Ga", 0.5, 0.0, 0.219], ["Ga", 0.6667, 0.3333, 0.219], ["Ga", 0.8333, 0.6667, 0.219], ["Ga", 0.8333, 0.1667, 0.219], ["N", 0.1667, 0.6667, 0.2325], ["N", 0.3333, 1.0, 0.2325], ["N", 0.1667, 0.1667, 0.2325], ["N", 0.3333, 0.5, 0.2325], ["N", 0.5, 0.8333, 0.2325], ["N", 0.5, 0.3333, 0.2325], ["N", 0.6667, 0.6667, 0.2325], ["N", 0.8333, 1.0, 0.2325], ["N", 0.6667, 0.1667, 0.2325], ["N", 0.8333, 0.5, 0.2325], ["N", 0.0, 0.8333, 0.2325], ["N", 1.0, 0.3333, 0.2325], ["H", 0.3333, 1.0, 0.254], ["H", 0.1667, 0.1667, 0.254], ["H", 0.3333, 0.5, 0.254], ["H", 0.5, 0.8333, 0.254], ["H", 0.6667, 0.6667, 0.254], ["H", 0.6667, 0.1667, 0.254], ["H", 0.8333, 0.5, 0.254], ["H", 0.0, 0.8333, 0.254], ["H", 1.0, 0.3333, 0.254], ["O", 0.7941, 0.9216, 0.7158], ["O", 0.0655, 0.0433, 0.6299], ["O", 0.7072, 0.4992, 0.8426], ["O", 0.81, 0.6372, 0.9621], ["Al", 0.8072, 0.1182, 0.9249], ["Al", 0.2493, 0.2357, 0.7553], ["Al", 0.9217, 0.2839, 0.8746], ["O", 0.9316, 0.8181, 0.7923], ["Si", 0.9183, 0.4818, 0.7423], ["Si", 0.151, 0.8819, 0.6705], ["Si", 0.7282, 0.0211, 0.7152], ["O", 0.7004, 0.0471, 0.6813], ["Si", 0.9442, 0.2257, 0.7568], ["Si", 0.4434, 0.2199, 0.7982], ["Al", 0.8194, 0.6774, 0.7724], ["O", 0.6502, 0.5951, 0.7845], ["O", 0.7648, 0.3674, 0.7339], ["Si", 0.09, 0.9545, 0.8759], ["O", 0.9439, 0.5595, 0.9104], ["O", 0.2428, 0.0401, 0.6805], ["Si", 0.5432, 0.4154, 0.8514], ["O", 0.8439, 0.5564, 0.6726], ["O", 0.4356, 0.5269, 0.6518], ["Al", 0.8375, 0.4295, 0.6514], ["Al", 0.6452, 0.2896, 0.8963], ["Si", 0.183, 0.6548, 0.7031], ["O", 0.6386, 0.2816, 0.9679], ["O", 0.5075, 0.1392, 0.922], ["O", 0.506, 0.5036, 0.963], ["O", 0.5242, 0.7471, 0.9077], ["Si", 0.8224, 0.4508, 0.8429], ["O", 0.6849, 0.6503, 0.9112], ["O", 0.8876, 0.0144, 0.8299], ["Al", 0.1571, 0.6363, 0.6437], ["O", 0.3428, 0.8662, 0.9184], ["O", 0.2935, 0.1959, 0.7228], ["Si", 0.94, 0.4234, 0.9257], ["O", 0.7816, 0.3344, 0.8688], ["O", 0.2248, 0.3485, 0.9607], ["O", 0.3677, 0.1938, 0.9609], ["Si", 0.3728, 0.3946, 0.6748], ["Al", 0.6652, 0.553, 0.9418], ["O", 0.3745, 0.4224, 0.7635], ["O", 0.4353, 0.7495, 0.77], ["Si", 0.3516, 0.6929, 0.8007], ["Al", 0.523, 0.9736, 0.6647], ["O", 0.9824, 0.3954, 0.761], ["Si", 0.5171, 0.2532, 0.9464], ["O", 0.9875, 0.8307, 0.6717], ["O", 0.0224, 0.3731, 0.9048], ["O", 0.972, 0.7825, 0.8877], ["O", 0.7857, 0.1194, 0.629], ["O", 0.9707, 0.2813, 0.841], ["Al", 0.5022, 0.2033, 0.6471], ["O", 0.1825, 0.7384, 0.8793], ["O", 0.9918, 0.5194, 0.6284], ["O", 0.1821, 0.613, 0.7971], ["O", 0.4828, 0.0989, 0.6775], ["O", 0.4628, 0.3625, 0.8198], ["Si", 0.4567, 0.6838, 0.6466], ["Si", 0.6015, 0.3197, 0.7409], ["Al", 0.9726, 0.9289, 0.8186], ["O", 0.5035, 0.0292, 0.6307], ["Si", 0.0902, 0.1808, 0.6473], ["O", 0.0374, 0.5702, 0.7202], ["O", 0.5708, 0.9332, 0.7281], ["O", 0.7791, 0.2832, 0.9212], ["O", 0.4608, 0.306, 0.6775], ["O", 0.4732, 0.123, 0.8181], ["O", 0.8482, 0.1496, 0.7832], ["O", 0.5639, 0.6917, 0.7293], ["O", 0.4052, 0.8311, 0.819], ["O", 0.9592, 0.1325, 0.6689], ["Al", 0.5003, 0.9945, 0.8331], ["O", 0.3125, 0.654, 0.6274], ["O", 0.5037, 0.1757, 0.7245], ["Si", 0.4684, 0.7711, 0.7375], ["O", 0.4479, 0.9688, 0.8688], ["O", 0.4646, 0.7953, 0.6697], ["O", 0.6836, 0.0503, 0.836], ["O", 0.5672, 0.2944, 0.7747], ["O", 0.8594, 0.3103, 0.67], ["Al", 0.854, 0.1518, 0.8187], ["O", 0.5079, 0.5288, 0.8664], ["Si", 0.8369, 0.1634, 0.6608], ["O", 0.8148, 0.1096, 0.8872], ["Si", 0.5298, 0.6088, 0.8961], ["O", 0.3769, 0.2053, 0.6266], ["O", 0.338, 0.6197, 0.96], ["O", 0.6161, 0.788, 0.9635], ["Si", 0.0165, 0.6608, 0.8836], ["O", 0.8655, 0.1491, 0.9596], ["O", 0.3989, 0.4921, 0.9159], ["Al", 0.0078, 0.5125, 0.7925], ["O", 0.1696, 0.5691, 0.6752], ["O", 0.721, 0.7032, 0.6839], ["O", 0.4313, 0.9645, 0.9673], ["O", 0.9641, 0.5845, 0.854], ["O", 0.8607, 0.4122, 0.8133], ["O", 0.401, 0.5868, 0.8119], ["Si", 0.3083, 0.8943, 0.8864], ["O", 0.5239, 0.2958, 0.8729], ["Al", 0.4682, 0.497, 0.7324], ["Si", 0.3844, 0.1583, 0.7002], ["O", 0.5993, 0.3875, 0.9249], ["O", 0.6742, 0.3348, 0.6319], ["O", 0.2373, 0.9929, 0.8897], ["O", 0.0839, 0.2195, 0.7554], ["Si", 0.7338, 0.7556, 0.7163], ["O", 0.0921, 0.2953, 0.6254], ["O", 0.8214, 0.7175, 0.7366], ["O", 0.1972, 0.8009, 0.6927], ["O", 0.3193, 0.6935, 0.722], ["O", 0.1726, 0.8115, 0.6383], ["Si", 0.4693, 0.985, 0.935], ["O", 0.7969, 0.924, 0.9249], ["O", 0.8418, 0.1666, 0.729], ["O", 0.0967, 0.9483, 0.8425], ["O", 0.8068, 0.6885, 0.6306], ["O", 0.224, 0.2702, 0.6661], ["O", 0.5905, 0.4487, 0.7291], ["Si", 0.3551, 0.4903, 0.9486], ["O", 0.5887, 0.763, 0.6263], ["O", 0.6167, 0.9864, 0.9305], ["O", 0.9222, 0.5802, 0.7688], ["O", 0.2918, 0.1636, 0.7845], ["O", 0.3664, 0.4648, 0.7034], ["O", 0.9862, 0.4657, 0.9579], ["Al", 0.4797, 0.5086, 0.7944], ["Si", 0.8379, 0.6931, 0.664], ["Al", 0.765, 0.9802, 0.8586], ["O", 0.7255, 0.8182, 0.8701], ["Si", 0.6323, 0.8429, 0.9321], ["Al", 0.8403, 0.8405, 0.8971], ["O", 0.9968, 0.0096, 0.8898]]}, "definitions": "The barrier for holes is the channel's valence edge less the insulator's, and that for electrons is the insulator's conduction edge less the channel's. By our own rule, the glass's valence edge passes over one filled level for every 20 anions, which in oxides usually puts it 0.2 to 0.7 eV under the highest, and with nitrogen can put it further. Its conduction edge passes over up to as many empty levels that are spread over fewer than ten atoms.", "notes_on_the_results": {"known_limit": "Against 12 measured cases on GaN and SiC, ten of this method's conduction edges were within about 0.8 eV, as often high as low. MgO's was about 3 eV too low, and that of an oxide of Al and Ti 1.5 eV too high. So a change in the barrier for electrons between insulators was no better than predicting none. "}, "run_times": ["r²SCAN and HSE06 on the channel's crystal (4 atoms): 11 s on 16 vCPUs (Intel Xeon).", "melt, quench and vibrations of the glass with PET-MAD, 6 runs (112 atoms): 2,626 to 3,510 s each on 4 vCPUs (AMD EPYC).", "r²SCAN relaxation of the glass in the DFT code, 6 runs (112 atoms): 91 to 248 s each on 16 vCPUs (AMD EPYC, Intel Xeon).", "levels of the glass in the DFT code, once with HSE06 and twice with dielectric-dependent PBE0, 6 runs (112 atoms): 170 to 353 s each on 16 vCPUs (AMD EPYC, Intel Xeon).", "melt and quench of the insulator on the channel with PET-MAD, 10 runs (303 atoms): 1,277 to 1,824 s each on 16 vCPUs (AMD EPYC).", "r²SCAN relaxation of the stack in the DFT code, 10 runs (393 atoms): 343 to 1,706 s each on 16 vCPUs (AMD EPYC, Intel Xeon)."]}